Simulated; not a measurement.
{"material": "amorphous SiO₂/largely crystalline HfO₂ with an oxide layer of 75% Mg and 25% Pr", "family": "dipole layers between amorphous silica and largely crystalline hafnia", "design": {"dopant": "Mg", "codopant": "Pr", "share": 25}, "added_cations_1e14_per_cm2": {"Mg": 5.44, "Pr": 1.81}, "method": "Learned potentials made this structure. NEP89 quenched the two films, and PET-MAD relaxed them, and then, with every mass set to 25 u, melted the middle of the stack at 5000 K, held it at 3200 K for 4.5 ps, cooled it to 1400 K in 9 ps and then to 100 K, and relaxed it. r²SCAN in our DFT code at 500 eV (PAW, Γ point, dipole correction) then relaxed it for up to 12 steps, towards 0.12 eV/Å. Atoms tagged 0 stayed where the potentials put them, and those tagged 2 moved as one body. The undoped stacks' and crystalline oxides' values were calculated beforehand in our DFT code, with the same PAW files. A threshold shift is the vacuum step of a blank, which is the same stack with a layer of HfO₂, less this stack's. The learned potential is poor for open 4f shells, so it melted La in place of Pr, and only the DFT relaxation tells the two apart. There Pr is trivalent, with its 4f electrons held in the core, so their levels are left out of the gap.", "check_against_measurements": "This method missed its check: for six elements, differences between mean shifts were 0.32 V off, where 0.25 was allowed and predicting no change gives 0.44. That supports a large change's direction, and not its size. The other quantities are unchecked. No measured shift was compared for Pr.", "limits": "There is no silicon channel, gate metal or fixed charge, and the layer was put at the interface by hand. The potentials have no explicit long-range electrostatics. PET-MAD's energies favour large dipoles more than r²SCAN's do, so it probably exaggerates differences between layers. The slab's free faces can set its gap. The melt's height is fixed by an assumed volume for each oxide, which the added thickness mostly repeats.", "note": "This is one small glass. Its step scatters from glass to glass by 0.6 to 1.2 V, depending on the layer, so only the mean of many is a prediction. A state's shares are as our DFT code divides it among the atoms, and another division would give other shares.", "caution": "Some of these results are doubtful; see the notes after them.", "zero_of_the_shifts": "The blank only adds HfO₂ to HfO₂, which should shift nothing, yet its vacuum step lies 0.26 ± 0.05 V from that of the stack with no layer, for an unknown cause. So the zero of these shifts is unsure by about that much, and those from the blank were mostly more negative than the measured ones.", "threshold_shift_of_all_cells_V": {"mean": -0.412, "standard_error": 0.072, "cells": 128, "mean_from_the_stack_with_no_layer": -0.147}, "r2SCAN": {"vacuum_step_hafnia_less_silica_eV": -1.123, "slab_gap_eV": 4.129, "highest_filled_state_shares": {"Si": 0.0, "O": 0.94, "Hf": 0.05, "Mg": 0.0, "Pr": 0.01}, "lowest_empty_state_shares": {"Si": 0.0, "O": 0.44, "Hf": 0.56, "Mg": 0.0, "Pr": 0.0}, "threshold_shift_V": -0.789, "largest_force_left_eV_per_angstrom": 0.052, "dopants": {"Mg": {"effective_coordination_number": 3.83, "oxygen_bond_angstrom": 1.998, "share_of_its_oxygens_on_Si": 0.6, "share_of_its_oxygens_on_Hf": 0.65}, "Pr": {"effective_coordination_number": 6.07, "oxygen_bond_angstrom": 2.531, "share_of_its_oxygens_on_Si": 0.35, "share_of_its_oxygens_on_Hf": 0.76}}, "Si_O_Si_bridges": 40, "oxygens_on_one_Si": 16, "O_O_bonds": 0}, "structure_from_the_learned_potentials": {"cell_angstrom": [10.5, 10.5, 28.0], "elements": "Si Si O O O O Si Si O Si Si Si O O Si O O O O O Si Si Si O Si Si O O Si Si O Si O O O O O Si Si O O O O O O O O O O O Si O Si O O O Si O O O Si O O O O O O O O Si Si O O O O O O O O Hf Hf O Hf Hf O O Hf O O Hf Hf O O O Hf O O O O O O O Hf O O Hf Hf Hf Hf O O Hf Hf O O O Hf Hf O O O O O O Hf O O Hf Hf O O O O Hf O O Hf O O O Hf O Hf O O Mg Pr Mg O Mg O Pr O Mg O Mg Mg O O O O", "tags": "01010001011101111101010101100000111011110001101110110101101000011001101012222211222222211221121212121111111222211221222111212212121221111122111111111111111111111", "positions_angstrom": [[0.085, 1.847, 6.123], [1.035, 8.126, 9.149], [5.733, 1.923, 8.785], [2.034, 4.732, 11.491], [9.48, 2.924, 5.492], [9.494, 8.159, 6.063], [8.336, 3.964, 6.118], [2.594, 9.626, 11.408], [6.788, 7.422, 5.833], [3.505, 4.008, 11.22], [6.849, 1.247, 9.714], [2.541, 1.654, 13.026], [6.843, 3.628, 5.544], [2.932, 8.849, 12.825], [5.429, 9.006, 10.396], [4.7, 5.012, 11.434], [5.849, 8.145, 11.713], [9.035, 8.266, 13.207], [8.656, 5.58, 6.014], [6.45, 10.172, 9.901], [0.212, 9.227, 6.414], [1.23, 5.21, 12.827], [4.4, 2.756, 8.39], [1.528, 4.434, 14.193], [8.275, 7.118, 6.495], [8.74, 7.206, 9.646], [1.484, 8.91, 10.504], [4.267, 8.167, 5.051], [3.259, 9.254, 5.802], [3.869, 7.798, 8.17], [1.657, 8.867, 5.69], [5.261, 3.991, 5.805], [9.148, 2.404, 12.553], [8.031, 6.001, 10.499], [1.13, 8.728, 14.936], [4.216, 2.88, 5.18], [4.023, 9.755, 10.687], [6.772, 1.234, 12.659], [4.215, 6.574, 15.927], [3.617, 3.278, 9.731], [1.594, 2.156, 5.574], [10.28, 0.24, 5.927], [2.362, 7.375, 8.598], [5.036, 7.899, 9.291], [0.974, 2.002, 13.354], [8.092, 7.309, 8.115], [8.328, 1.476, 9.104], [3.441, 2.858, 12.43], [6.817, 2.024, 11.199], [3.715, 9.208, 7.372], [10.08, 1.17, 13.076], [8.627, 8.586, 10.572], [5.203, 6.975, 5.731], [3.403, 7.293, 14.709], [8.313, 3.641, 7.699], [7.645, 10.369, 12.457], [8.844, 9.336, 12.016], [0.012, 2.103, 7.724], [10.365, 7.045, 9.458], [4.516, 6.73, 7.17], [3.172, 1.799, 5.851], [5.078, 5.465, 5.105], [3.427, 1.845, 7.462], [10.088, 5.144, 12.527], [9.682, 3.57, 9.908], [3.462, 0.288, 5.294], [4.916, 3.97, 7.417], [3.131, 1.197, 14.479], [10.108, 10.405, 12.032], [9.313, 2.744, 8.592], [2.102, 7.928, 13.978], [0.502, 9.185, 8.032], [2.267, 0.621, 11.815], [4.372, 4.254, 21.136], [1.895, 2.499, 22.893], [4.704, 6.004, 22.947], [9.954, 2.497, 22.948], [1.895, 6.001, 22.894], [5.304, 0.62, 13.03], [8.734, 4.08, 11.571], [3.261, 9.501, 21.42], [7.144, 9.502, 22.892], [5.849, 7.75, 22.522], [0.598, 4.246, 22.523], [4.372, 0.752, 21.137], [1.844, 7.752, 20.935], [0.597, 7.747, 22.522], [3.691, 6.362, 19.3], [6.938, 0.465, 16.415], [0.6, 0.747, 22.523], [8.512, 9.5, 21.42], [3.719, 9.332, 19.333], [9.53, 1.233, 17.357], [9.624, 0.748, 21.136], [0.169, 0.707, 18.939], [7.094, 7.747, 20.935], [1.503, 10.317, 17.837], [1.895, 9.499, 22.893], [9.826, 4.56, 17.166], [7.146, 6.002, 22.895], [8.409, 5.574, 15.238], [7.279, 3.804, 16.754], [6.827, 3.908, 18.697], [1.453, 5.344, 18.63], [0.669, 2.598, 19.059], [3.038, 4.147, 18.204], [10.313, 4.336, 19.043], [3.26, 6.003, 21.421], [5.847, 0.75, 22.523], [4.703, 9.5, 22.947], [7.142, 2.499, 22.892], [6.475, 8.927, 16.54], [8.613, 6.428, 17.13], [9.955, 5.998, 22.945], [1.844, 4.25, 20.937], [6.08, 1.955, 18.737], [8.511, 2.497, 21.421], [8.511, 5.998, 21.42], [4.701, 2.504, 22.949], [8.929, 9.966, 19.242], [4.22, 0.763, 16.86], [10.221, 7.352, 17.642], [9.622, 4.246, 21.137], [5.387, 9.452, 14.999], [3.261, 2.502, 21.42], [7.094, 0.749, 20.936], [2.101, 2.92, 16.655], [5.846, 4.251, 22.524], [6.662, 4.342, 14.916], [7.091, 4.252, 20.938], [6.772, 7.178, 17.894], [1.844, 0.752, 20.936], [9.622, 7.749, 21.133], [5.174, 7.727, 19.069], [8.256, 8.296, 15.999], [3.392, 2.374, 19.276], [4.493, 0.726, 18.788], [8.46, 2.587, 19.322], [4.373, 7.752, 21.134], [9.954, 9.498, 22.947], [7.725, 0.797, 18.301], [3.267, 5.381, 16.47], [5.324, 1.157, 15.121], [4.43, 7.758, 17.069], [7.334, 4.989, 12.875], [4.963, 9.13, 13.194], [10.234, 2.951, 15.735], [6.209, 6.124, 11.526], [8.45, 5.476, 19.148], [9.701, 9.206, 14.967], [9.707, 0.669, 14.562], [1.771, 7.74, 18.237], [5.589, 6.013, 15.286], [3.087, 3.815, 15.171], [4.955, 3.197, 15.196], [2.366, 0.901, 16.38], [8.792, 6.375, 13.546], [5.013, 4.418, 18.347], [6.111, 9.699, 18.5], [6.967, 2.168, 13.998], [1.38, 6.815, 13.059]]}, "structure_after_r2SCAN": {"cell_angstrom": [10.5, 10.5, 28.0], "elements": "Si Si O O O O Si Si O Si Si Si O O Si O O O O O Si Si Si O Si Si O O Si Si O Si O O O O O Si Si O O O O O O O O O O O Si O Si O O O Si O O O Si O O O O O O O O Si Si O O O O O O O O Hf Hf O Hf Hf O O Hf O O Hf Hf O O O Hf O O O O O O O Hf O O Hf Hf Hf Hf O O Hf Hf O O O Hf Hf O O O O O O Hf O O Hf Hf O O O O Hf O O Hf O O O Hf O Hf O O Mg Pr Mg O Mg O Pr O Mg O Mg Mg O O O O", "tags": "01010001011101111101010101100000111011110001101110110101101000011001101012222211222222211221121212121111111222211221222111212212121221111122111111111111111111111", "positions_angstrom": [[0.085, 1.847, 6.123], [1.047, 8.146, 9.141], [5.733, 1.923, 8.785], [1.981, 4.807, 11.297], [9.48, 2.924, 5.492], [9.494, 8.159, 6.063], [8.336, 3.964, 6.118], [2.61, 9.799, 11.241], [6.788, 7.422, 5.833], [3.488, 4.17, 11.082], [6.9, 1.253, 9.636], [2.663, 1.802, 12.772], [6.843, 3.628, 5.544], [2.844, 9.151, 12.732], [5.475, 9.026, 10.313], [4.625, 5.243, 11.203], [5.894, 8.206, 11.648], [9.361, 8.434, 13.025], [8.656, 5.58, 6.014], [6.496, 10.192, 9.842], [0.212, 9.227, 6.414], [1.205, 5.372, 12.612], [4.4, 2.756, 8.39], [1.468, 4.618, 13.994], [8.275, 7.118, 6.495], [8.781, 7.273, 9.616], [1.47, 9.016, 10.442], [4.267, 8.167, 5.051], [3.259, 9.254, 5.802], [3.869, 7.798, 8.17], [1.657, 8.867, 5.69], [5.261, 3.991, 5.805], [9.251, 2.625, 12.689], [8.051, 6.094, 10.468], [1.374, 8.555, 14.981], [4.216, 2.88, 5.18], [4.039, 9.723, 10.529], [6.834, 1.263, 12.511], [4.389, 6.723, 15.582], [3.604, 3.313, 9.683], [1.594, 2.156, 5.574], [10.28, 0.24, 5.927], [2.362, 7.375, 8.598], [5.101, 7.892, 9.229], [1.113, 2.184, 13.039], [8.092, 7.309, 8.115], [8.359, 1.434, 8.992], [3.541, 3.099, 12.361], [6.982, 2.084, 11.086], [3.715, 9.208, 7.372], [10.231, 1.324, 12.925], [8.697, 8.695, 10.468], [5.203, 6.975, 5.731], [3.718, 7.432, 14.248], [8.313, 3.641, 7.699], [7.759, 10.431, 12.392], [9.002, 9.494, 11.872], [0.012, 2.103, 7.724], [10.397, 7.051, 9.456], [4.516, 6.73, 7.17], [3.172, 1.799, 5.851], [5.078, 5.465, 5.105], [3.427, 1.845, 7.462], [10.074, 5.374, 12.343], [9.669, 3.551, 9.914], [3.462, 0.288, 5.294], [4.916, 3.97, 7.417], [3.2, 1.27, 14.208], [10.161, 10.674, 11.758], [9.313, 2.744, 8.592], [2.249, 7.996, 13.78], [0.502, 9.185, 8.032], [2.455, 0.863, 11.473], [4.412, 4.402, 20.772], [1.935, 2.646, 22.53], [4.744, 6.151, 22.584], [9.994, 2.644, 22.584], [1.935, 6.149, 22.53], [5.349, 0.668, 12.776], [8.733, 4.177, 11.531], [3.301, 9.648, 21.057], [7.184, 9.65, 22.528], [5.889, 7.897, 22.158], [0.637, 4.394, 22.159], [4.411, 0.899, 20.773], [1.884, 7.899, 20.571], [0.636, 7.895, 22.158], [3.816, 6.466, 18.931], [7.007, 0.589, 16.104], [0.64, 0.894, 22.16], [8.552, 9.647, 21.057], [3.761, 9.469, 18.972], [9.6, 1.39, 17.033], [9.664, 0.896, 20.772], [0.216, 0.844, 18.602], [7.134, 7.895, 20.571], [1.551, 10.449, 17.509], [1.935, 9.646, 22.53], [9.978, 4.815, 16.919], [7.186, 6.15, 22.531], [8.534, 5.595, 14.986], [7.498, 3.732, 16.449], [6.953, 4.041, 18.354], [1.589, 5.546, 18.284], [0.728, 2.737, 18.734], [3.198, 4.375, 17.851], [10.487, 4.506, 18.768], [3.3, 6.151, 21.057], [5.886, 0.897, 22.159], [4.743, 9.647, 22.584], [7.182, 2.646, 22.529], [6.593, 9.061, 16.24], [8.744, 6.592, 16.852], [9.994, 6.145, 22.582], [1.884, 4.398, 20.574], [6.142, 2.118, 18.411], [8.551, 2.644, 21.058], [8.551, 6.146, 21.056], [4.741, 2.651, 22.585], [8.967, 10.113, 18.887], [4.226, 0.936, 16.584], [10.284, 7.636, 17.265], [9.662, 4.393, 20.773], [5.41, 9.602, 14.797], [3.301, 2.65, 21.057], [7.134, 0.897, 20.572], [2.15, 3.13, 16.328], [5.886, 4.399, 22.16], [6.734, 4.379, 14.702], [7.131, 4.399, 20.574], [6.886, 7.369, 17.603], [1.884, 0.9, 20.572], [9.662, 7.896, 20.77], [5.271, 7.899, 18.748], [8.304, 8.345, 15.579], [3.482, 2.576, 18.922], [4.562, 0.889, 18.485], [8.534, 2.725, 18.992], [4.412, 7.899, 20.77], [9.994, 9.645, 22.584], [7.794, 0.972, 17.959], [3.335, 5.607, 16.081], [5.333, 1.267, 14.884], [4.533, 7.9, 16.728], [7.279, 5.047, 12.715], [4.898, 9.158, 13.065], [10.247, 3.237, 15.419], [6.204, 6.213, 11.379], [8.545, 5.642, 18.827], [9.956, 9.253, 14.893], [10.076, 0.681, 14.386], [1.94, 7.923, 17.727], [5.785, 6.133, 15.061], [3.119, 3.989, 14.83], [4.986, 3.34, 14.971], [2.369, 1.128, 16.099], [8.791, 6.609, 13.391], [5.18, 4.605, 17.88], [6.163, 9.859, 18.188], [6.98, 2.239, 13.811], [1.54, 6.953, 12.786]]}, "notes_on_the_results": {"known_limit": "Where our DFT code holds a lanthanide's 4f shell in the core, it uses pslibrary's PAW files with an added f projector. That projector was set by agreement with VASP, so a repeat in VASP isn't wholly independent. "}, "run_times": ["melt and quench of 2 cells with the learned potential PET-MAD, 64 runs (161 atoms): 2,188 to 4,863 s each on 4 vCPUs (AMD EPYC, Intel Xeon).", "r²SCAN relaxation in our DFT code, 128 runs (161 atoms): 121 to 919 s each on 16 vCPUs (AMD EPYC, Intel Xeon).", "HSE06 single point in our DFT code, 4 runs (161 atoms): 596 to 662 s each on 16 vCPUs (AMD EPYC)."]}